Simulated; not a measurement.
{"formula": "YH2Br", "space_group": "R-3m", "property": "effective masses", "method": {"name": "r²SCAN+rVV10 without spin–orbit coupling or phonons, as the bare bands' conductivity masses, averaged over each edge's carriers at 300 K", "program": "The DFT code and BoltzTraP2 26.3.1", "known_error": "In our tests against HSE06 with spin–orbit coupling, r²SCAN's mean masses were 8% off for the electrons of 12 semiconductors and 13% off for the holes of nine, which were mostly too light."}, "notes": ["A carrier's mass is the harmonic mean over directions.", "The distance to the next band is the least at one k-point, among the states within 0.1 eV of the edge.", "Values are capped at 50 mₑ. A heavier mass is only rough, and the interpolation's noise can make it far too light.", "Coordinates of k are in the reciprocal axes of the conventional cell.", "The remaining notes are on the crystal's structure and ground state.", "The gap in r²SCAN+rVV10 is typically 20 to 30% too narrow, by our tests."], "structure": {"cell": {"a": 3.743, "c": 30.84}, "sites": [["Y", "6c", 0, 0, 0.1148], ["H", "6c", 0, 0, 0.1867], ["H", "6c", 0, 0, 0.4544], ["Br", "6c", 0, 0, 0.2814]], "relaxed_in": "r²SCAN+rVV10", "starting_structure": "a calculated one, made by putting other elements into a structure from the Materials Project or the Crystallography Open Database and relaxing it with the learned potential PET-OMat"}, "values": {"electron_mass_mₑ": 0.84, "electron_masses_by_direction_mₑ": {"in the ab plane": 0.77, "along c": 1.0}, "electron_density_of_states_mass_mₑ": 2.7, "effective_density_of_conduction_states_at_300_K_per_cm3": 1.1e+20, "conduction_bottom_at": "near k = (0.1, 0.1, 0)", "distance_to_the_next_conduction_band_eV": 0.35, "hole_mass_mₑ": 0.29, "hole_masses_by_direction_mₑ": {"in the ab plane": 0.19, "along c": "over 50"}, "hole_density_of_states_mass_mₑ": 0.7, "effective_density_of_valence_states_at_300_K_per_cm3": 1.5e+19, "valence_top_at": "Γ", "distance_to_the_next_valence_band_eV": 1.63}, "ground_state": {"method": "r²SCAN+rVV10", "program": "dft", "energy_above_hull_meV_per_atom": 0, "magnetic_order": "none"}, "notes_on_the_results": {"notes": ["Holes, whose edge lies at Γ: 0.19 mₑ in the ab plane and 64 along c, with a harmonic mean of 0.29. Their density-of-states mass, with all bands and valleys, is 0.70 mₑ. At the edge's own wavevector, the next band lies 1.98 eV lower. Among the states within 0.1 eV of the edge, that vertical distance falls to about 1.63 eV."]}, "run_times": {"this_property": ["r²SCAN+rVV10 single point with band energies, 2 runs (8 atoms, 100 k-points): 5 s (bands at 1 k-point) and 8 s (bands at 49 k-points) on 4 vCPUs (Intel Xeon).", "r²SCAN+rVV10 single point with band energies, 5 runs (8 atoms, 100 k-points): from 5 s (bands at 260 k-points) to 10 s (bands at 320 k-points) on 16 vCPUs (Intel Xeon), summing to 35 s.", "BoltzTraP2, band interpolation and Boltzmann transport (8 atoms, 5 bands, 716 irreducible k-points): 42 s on 4 vCPUs (AMD EPYC).", "Together these used 13 vCPU-minutes."]}}